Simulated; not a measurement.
{"formula": "NH4WCl6", "space_group": "C2/c", "property": "lattice thermal conductivity", "of": {"temperature_K": 300}, "method": {"name": "harmonic phonons by finite displacements in r²SCAN+U+rVV10", "program": "Our DFT code for the forces and phonopy 4.13 for the interpolation, with our own scripts for the force constants and sums", "known_error": "In our tests of r²SCAN, 11 of 136 crystals with a measured structure had an imaginary mode, and in 7 crystals whose lowest mode was at 20i to 73i cm⁻¹, VASP's lay within 9 cm⁻¹ of it."}, "notes": ["The low modes, which move whole molecules or free atoms against one another, weren't tested against measurement.", "The values leave out spin–orbit coupling.", "The remaining notes are on the crystal's structure and ground state.", "The magnetic orders were compared without spin–orbit coupling, which is strong on W, and can change which is lowest.", "r²SCAN+U+rVV10 can choose the wrong magnetic order, or give one to a crystal that really has none.", "A U can give moments to a compound with one d electron that really has none, as it does the metal SrVO₃, and VO₂, whose ions really pair."], "caution": "Some of these results are doubtful; see the notes after them.", "structure": {"cell": {"a": 11.638, "b": 6.186, "c": 11.819, "beta": 100.68}, "sites": [["N", "4e", 0, 0.1052, 0.25], ["H", "8f", 0.0309, -0.0101, 0.8199], ["H", "8f", 0.0669, 0.2002, 0.2315], ["W", "4c", 0.25, 0.25, 0], ["Cl", "8f", 0.0795, 0.3985, 0.8963], ["Cl", "8f", 0.147, 0.0618, 0.5336], ["Cl", "8f", 0.2099, 0.4081, 0.17]], "relaxed_in": "r²SCAN+U+rVV10 (U = 3 eV on W)", "starting_structure": "a measured one from the Crystallography Open Database"}, "values": {"conductivity_W_per_m_K": null}, "ground_state": {"method": "r²SCAN+U+rVV10", "program": "our DFT code", "energy_above_hull_meV_per_atom": 0, "magnetic_order": "antiferromagnetic", "kind_of_order_is_decided_in_this_method": false}, "notes_on_the_results": {"notes": ["No conductivity was calculated, since the Boltzmann equation needs every phonon to be real.", "There are imaginary modes at 6 of the 6 wavevectors that were calculated. The lowest calculated mode is 189i cm⁻¹ at Γ. It has 93% of its kinetic energy on H. H moves furthest. So the crystal would distort at 0 K, unless zero-point motion prevents it. Heat can make such a structure stable, which harmonic phonons can't show.", "The remaining notes are on the crystal's structure and ground state.", "The magnetic order is undecided, since the lowest states are too close to rank with confidence.", "The gap depends on the order: in r²SCAN+U+rVV10 and on the same k-points, another state, with a net moment of 1.0 μB per formula unit, has a gap that is 0.14 eV narrower.", "The gap in r²SCAN+U+rVV10 may be too narrow, but a U on Mo or W can also open a gap in a crystal that is really a metal."]}, "run_times": {"this_property": ["Our DFT code, r²SCAN+U+rVV10 single point, 173 runs (spin-polarised): from 25 s (24 atoms, 72 k-points) to 4.0 min (48 atoms, 36 k-points) on 16 vCPUs, summing to 5.9 h.", "Our DFT code, PBEsol+U single point, 4 runs (24 atoms, spin-polarised): from 11 s (12 k-points, light settings) to 41 s (24 k-points) on 4 vCPUs (Intel Xeon), summing to 1.9 min.", "Our DFT code, PBEsol+U search for the lowest filling of the orbitals, 2 runs (24 atoms, 9 k-points, spin-polarised, light settings): 29 to 90 s each on 4 vCPUs (Intel Xeon).", "Our DFT code, PBEsol+U relaxation, 3 runs (24 atoms, spin-polarised): from 25 s (24 k-points, 2 steps) to 86 s (24 k-points, 22 steps) on 16 vCPUs (Intel Xeon), summing to 2.4 min.", "Our DFT code, PBEsol+U single point with band energies, 2 runs (24 atoms, 96 k-points, spin-polarised): 50 s (bands at 60 k-points) and 64 s (bands at 86 k-points) on 16 vCPUs (Intel Xeon).", "Our DFT code, PBEsol+U DFPT permittivity and Born charges with their ground state (24 atoms, 30 k-points, further k-points of its own for the field's response, spin-polarised): 3.8 min on 16 vCPUs (Intel Xeon).", "phonopy, phonon spectrum and thermal properties from given force constants (24 atoms): 12 s on 4 vCPUs (AMD EPYC).", "phonopy, phonon density of states from given force constants (24 atoms): 5 s on 4 vCPUs (AMD EPYC).", "Together these used 97 vCPU-hours."]}}